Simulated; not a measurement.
{"formula": "SmZn", "space_group": "Pm-3m", "property": "relaxed structure and formation energy", "method": {"name": "r²SCAN", "program": "our DFT code", "known_error": "On compounds of trivalent lanthanides with 4f in the core in our tests, it missed measured volumes by 1.5% and five formation enthalpies by 0.1 eV per atom on average. Its competing phases and elements may have used one too. Put on one zero, their energies agreed within 0.13 meV per atom in nine of ten, but about one magnetic run in fifty ended in another state."}, "notes": ["A learned potential took the relaxation's first steps, and DFT finished it. No distortion of lower symmetry was looked for, except any that an order of spins or orbitals brings, so the crystal may be unstable against one.", "The hull is built from a list of measured and predicted phases of these elements, in the same method. Most of those were relaxed by a learned potential and then loosely by DFT, which in a few left the potential's cell as it was.", "The states at the Fermi level are averaged over about 0.1 eV.", "Our list of phases has no other structure of this formula, so none was compared.", "Sm is calculated as trivalent, with its 4f electrons held in the core, so their moment and levels are left out. Its PAW file is pslibrary's, regenerated with an added f projector that was set by agreement with VASP."], "caution": "Some of these results are doubtful; see the notes after them.", "values": {"formation_energy_eV_per_atom": -0.352, "energy_above_hull_meV_per_atom": 0, "band_gap_eV": 0.0, "states_at_fermi_level_per_eV_per_atom": 1.1, "unenhanced_sommerfeld_coefficient_mJ_per_K2_per_mol_of_atoms": 2.6, "density_g_per_cm3": 7.56, "volume_Å3_per_atom": 23.7, "magnetic_order_without_4f_moments": "ferromagnetic", "kind_of_order_is_decided_in_this_method": false, "net_moment_without_4f_moments_μB_per_formula_unit": 0.21, "dimensions_of_bonding": 3, "is_polar": false, "nearest_neighbours_Å": {"Sm–Zn": 3.13}, "neighbours": {"Sm": "8 Zn at 3.13 Å and 6 Sm at 3.62 Å", "Zn": "8 Sm at 3.13 Å [cube]"}, "shortest_distances_of_other_pairs_Å": {"Zn–Zn": 3.62}, "lowest_mixture_of_other_formulas": [{"formula": "SmZn2", "space_group": "Imma", "share_of_atoms": 0.536, "formation_energy_eV_per_atom": -0.425, "structure_is_from": "the Materials Project"}, {"formula": "Sm9Zn4", "space_group": "I4/m", "share_of_atoms": 0.464, "formation_energy_eV_per_atom": -0.235, "structure_is_by_analogy": true}], "energy_above_that_mixture_meV_per_atom": -16}, "measured": ["Measured at an unlisted temperature: a = 3.622 Å (Atti della Accademia Nazionale dei Lincei, Classe di Scienze Fisiche, Matematiche e Naturali, Rendiconti, Serie 8 29, 62, 1960; COD 1527550). The relaxed volume is 0.2% smaller.", "Measured: volume 23.76 Å³/atom (diffraction)."], "structure": {"cell": {"a": 3.619}, "sites": [["Sm", "1a", 0, 0, 0], ["Zn", "1b", 0.5, 0.5, 0.5]], "relaxed_in": "r²SCAN", "before_relaxation": {"source": "a measured one from the Crystallography Open Database", "space_group": "Pm-3m", "cell": {"a": 3.622}, "sites": [["Sm", "1a", 0, 0, 0], ["Zn", "1b", 0.5, 0.5, 0.5]]}}, "notes_on_the_results": {"notes": ["Its only moments lie outside the 4f shells of Sm. The real crystal's order would be set by the 4f moments, which are left out.", "The formation energy is relative to rhombohedral Sm (with weak antiferromagnetic 5d moments in r²SCAN; another order or stacking of that metal may lie slightly lower) and hcp Zn.", "The relaxed crystal is itself among the listed phases, one from the Materials Project, and the Materials Project or the COD lists a sample in its space group.", "Formation energies here have false steps from one lanthanide to the next. The energy above the hull mostly cancels these steps. These calculations overstate the lanthanides' contraction. In our r²SCAN tests against measured cells, insulators' volumes were typically 2% too large with Pr or Nd and 1 to 2% too small with Dy to Tm, against 0.5% too large with Y, La or Lu.", "The magnetic order is undecided, since the lowest states are too close to rank with confidence. DFT often gives a metal weak moments, outside its 4f shells, that the real one lacks, so this one's may not be real."]}, "run_times": {"relaxation_and_ground_state": ["The learned potential PET-OMat, first guess at the structure, which DFT may not use (2 atoms): 10 s on 4 vCPUs (AMD EPYC).", "Our DFT code, r²SCAN single point, 6 runs: from 5 s (2 atoms, 256 k-points, spin-polarised) to 9 s (4 atoms, 512 k-points, spin-polarised, light settings) on 4 vCPUs (AMD EPYC), summing to 41 s.", "Our DFT code, r²SCAN relaxation, 3 runs (2 atoms): from 9 s (2,048 k-points, spin-polarised, 2 steps) to 34 s (4,394 k-points, spin-polarised, 4 steps) on 4 vCPUs (AMD EPYC), summing to 52 s.", "Our DFT code, r²SCAN single point with band energies (2 atoms, 4,394 k-points, bands at 176 k-points, spin-polarised): 18 s on 4 vCPUs (AMD EPYC).", "Together these used 8.1 vCPU-minutes."]}}